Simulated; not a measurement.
{"formula": "NaBa4Sb3O12", "space_group": "Im-3m", "property": "point defect", "of": {"defect": "N on O's site", "site": ["O", "12d", 0.25, 0, 0.5]}, "method": {"name": "DD-RSH-CAM supercell at one k-point, with the atoms held where r²SCAN left them after a search in PBEsol, and corrected for its size", "program": "Our DFT code for the hybrid's energies, with VASP 6.6.1 for the search and the defect's orbitals, our DFT code for the band gap and the permittivities, and pydefect 0.10.1 for the correction", "known_error": "Four deep acceptors' levels were 0.4 to 1.2 eV deeper than measured. Those checks against measurement, and any on this hybrid's levels in the notes, took its energies from VASP, and weren't repeated with our DFT code's, which are used here."}, "notes": ["Each charge's spin was chosen at a k-point that splits degenerate levels, and in PBEsol unless another came close there, so a higher one may be the true one. Only the nearest neighbours are listed, so longer bonds may be left out.", "In our tests on nine oxides of Zn, Cd or main-group metals, DD-RSH-CAM's gap was always wider than the measured one, by 0.7 eV on average. So this gap may be too wide, and levels may lie nearer one edge or both than is given.", "The remaining notes are on the crystal's structure and ground state.", "The gap in r²SCAN is typically 20 to 30% too narrow, by our tests."], "caution": "Some of these results are doubtful; see the notes after them.", "values": {"host_band_gap_eV": 5.06, "stable_charges": [1, 0, -1], "transition_levels": [{"charges": "+1/0", "above_valence_band_eV": null, "below_conduction_band_eV": null}, {"charges": "0/-1", "above_valence_band_eV": 3.13, "below_conduction_band_eV": 1.93}]}, "structure": {"cell": {"a": 8.3}, "sites": [["Na", "2a", 0, 0, 0], ["Ba", "8c", 0.25, 0.25, 0.25], ["Sb", "6b", 0, 0.5, 0.5], ["O", "12d", 0.25, 0, 0.5], ["O", "12e", 0.2724, 0, 0]], "relaxed_in": "r²SCAN", "starting_structure": "a measured one from the Crystallography Open Database"}, "ground_state": {"method": "r²SCAN", "program": "our DFT code", "energy_above_hull_meV_per_atom": 0, "magnetic_order": "none"}, "notes_on_the_results": {"notes": ["Charges from +1 to −1 were calculated, in a supercell of 80 atoms whose images lie 11.7 Å apart. There, at one mean-value k-point, away from Γ, VASP relaxed ten defect structures with PBEsol, and then, with r²SCAN, the best at each charge that the defect held. A relaxation stops, often at its first step in the second functional, once it is predicted to gain under 4 meV more in the first or 8 meV in the second, and that gain is counted. One that runs out of steps may have up to 50 meV left. The size correction (after Kumagai and Oba) uses a static permittivity of 23. Of two sites it is on the one that is lowest at a charge of −1, by 0.56 eV in PBEsol. Its other charges were started only there, and on another site its levels may differ.", "VASP then ran DD-RSH-CAM on three of the defect's structures and on the perfect cell, with the atoms held. Those are the states that were stable in r²SCAN or might become so, and the hybrid hasn't tested any other charge. The valence-band top is the perfect cell's highest level, moved by r²SCAN's step from its k-point to the true top, and the gap of 5.1 eV is DD-RSH-CAM's by our DFT code. These values leave out spin–orbit coupling, which hardly changes the ground state's gap. DD-RSH-CAM's share of exact exchange falls from 100% at short range to 25% at long range, which is the inverse of the crystal's electronic permittivity, and is half way between at 0.3 Å. Our DFT code then ran each of VASP's DD-RSH-CAM supercells again, with its own PAW files, starting from VASP's spins, and sought no other spin. The hybrid's energies and forces, the potentials for its size corrections and the perfect cell's levels are all our DFT code's. VASP's runs give only the shapes and heights of the defect's orbitals, which decide whether a state counts, and the atoms' shares of the spin.", "As the Fermi level rises through the gap, the defect's charge goes from +1 to 0, then −1. (0/−1) lies 3.13 eV above the valence-band top and 1.93 eV below the conduction-band bottom.", "At a charge of −1, it has 2 Sb at 2.00 Å and 4 Ba at 2.91 Å, where O had 2 Sb at 2.08 Å and 4 Ba at 2.93 Å. At a charge of 0, with one unpaired electron and 76% of the atoms' spin on one N, it has 2 Sb at 2.11 Å and 4 Ba at 2.97 Å, where O had 2 Sb at 2.08 Å and 4 Ba at 2.93 Å. At a charge of +1, with two unpaired electrons and 78% of the atoms' spin on one N, it has 2 Sb at 2.18 Å and 4 Ba at 3.00 Å, where O had 2 Sb at 2.08 Å and 4 Ba at 2.93 Å.", "At a charge of +1, DD-RSH-CAM leaves a force of 1.1 eV/Å, net of any in the perfect cell, on an atom, so that state might gain up to some tenths of an eV by relaxing.", "With two or more holes, this defect may have a lower structure than the search found, since the atoms around it can then bond or move in more ways than were tried. So the values that this is likeliest to change aren't given, and the others are for the structures that were found."]}, "run_times": {"this_property": ["Our DFT code, r²SCAN DFPT permittivity and Born charges with their ground state (20 atoms, 4×4×4 k-mesh, further k-points of its own for the field's response): 15 s on 16 vCPUs (AMD EPYC).", "Our DFT code, RPA@r²SCAN dielectric matrix at one q-point with its ground state (20 atoms, 2 k-points, 1,193 empty bands, 150 eV screening cutoff): 39 s on 16 vCPUs (Intel Xeon).", "Our DFT code, DD-RSH-CAM single point (20 atoms, 32 k-points): 66 s on 16 vCPUs (Intel Xeon).", "Our DFT code, r²SCAN single point (20 atoms, 32 k-points): 13 s on 4 vCPUs (Intel Xeon).", "Our DFT code, HSE06 single point (20 atoms, 32 k-points): 36 s on 16 vCPUs (Intel Xeon).", "Our DFT code, r²SCAN single point with band energies (20 atoms, 4×4×4 k-mesh, bands at 4 k-points): 13 s on 4 vCPUs (Intel Xeon).", "Our DFT code, r²SCAN DFPT Γ-point phonons, permittivity and Born charges with their ground state (20 atoms, 4×4×4 k-mesh, further k-points of its own for the field's response): 60 s on 16 vCPUs (Intel Xeon).", "pydefect, finite-size charge corrections, 14 runs: 1 to 3 s each on 4 vCPUs, summing to 27 s.", "Our DFT code, DD-RSH-CAM single point of a supercell, 4 runs (80 atoms, 1 k-point): from 3.5 min to 13 min (spin-polarised) on 4 vCPUs (Intel Xeon), summing to 34 min.", "Its runs, timed or not, include those on the perfect crystal, and the semilocal search for the defect's structures."]}}